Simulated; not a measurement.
{"formula": "TiGeSe4", "space_group": "Cmc2_1", "property": "one free layer's structure and bands, and the energy to peel it off the crystal", "method": {"name": "r²SCAN+rVV10, with HSE06 for the gap that is marked so", "program": "dft", "known_error": "In our tests its exfoliation energies lay within the wide scatter of measurements for three crystals and 35% under the one measurement for a fourth, the gaps of 11 monolayers were on average a fifth narrower than tunnelling spectra give on a substrate (which itself narrows them), and the ionisation energies of three dichalcogenides were within 0.15 eV of the usual values on a substrate, so that with the narrow gaps their affinities came out 0.4 to 0.6 eV too large, while wide-gap BN's ionisation energy was 1.5 eV too small. Those tests were all without HSE06."}, "notes": ["X lies along the layer's a, and Y along its b.", "The layer's values leave out spin–orbit coupling.", "The shortest contact between the crystal's layers is Se–Se.", "The layer was relaxed with about 14 Å of vacuum between its images, keeping its symmetry, and wasn't tested for distortions or unstable vibrations. Its cell is converged to about 0.3% by its stress, with any steps made between relaxations in fixed cells.", "The space group and the ground state are the bulk crystal's, as are the sizes of the errors in the later notes, though their warnings about the method hold for the layer too."], "caution": "Some of these results are doubtful; see the notes after them.", "structure": {"free_layer": {"layer_group_in_its_standard_setting": "pm2_1n", "cell": {"a": 3.601, "b": 10.12, "gamma": 90.0}, "columns": ["element", "x", "y", "height_Å"], "atoms": [["Ti", 0.5, 0.5139, -1.444], ["Ti", 0.0, 0.0139, 1.444], ["Ge", 0.0, 0.2062, -0.414], ["Ge", 0.5, 0.7062, 0.414], ["Se", 0.0, 0.4881, -3.332], ["Se", 0.0, 0.6909, -2.246], ["Se", 0.5, 0.2404, -2.028], ["Se", 0.5, 0.9376, -0.31], ["Se", 0.0, 0.4376, 0.31], ["Se", 0.0, 0.7404, 2.028], ["Se", 0.5, 0.1909, 2.246], ["Se", 0.5, 0.9881, 3.332]], "relaxed_in": "r²SCAN+rVV10"}, "bulk_crystal": {"cell": {"a": 3.61, "b": 14.987, "c": 10.16}, "sites": [["Ti", "4a", 0, 0.1541, 0], ["Ge", "4a", 0, 0.2756, 0.1943], ["Se", "4a", 0, 0.1175, 0.7303], ["Se", "4a", 0, 0.2277, 0.4255], ["Se", "4a", 0, 0.3993, 0.6758], ["Se", "4a", 0, 0.4727, 0.4744]], "relaxed_in": "r²SCAN+rVV10", "starting_structure": "a calculated one from the Alexandria database"}}, "values": {"exfoliation_energy_meV_per_Å2": 21.8, "exfoliation_energy_meV_per_atom": 67, "layer_band_gap_eV": 0.83, "layer_gap_is_direct": null, "layer_least_direct_gap_eV": 0.87, "layer_least_direct_gap_at": "Γ", "layer_band_gap_hse06_eV": 1.4, "layer_ionisation_energy_eV": 5.22, "layer_electron_affinity_eV": 4.39, "layer_magnetic_order": "none", "layer_thickness_between_outermost_nuclei_Å": 6.66, "layer_strain_when_freed_percent": {"least": -0.4, "greatest": -0.2}, "layer_spacing_in_the_crystal_Å": 7.49, "shortest_contact_between_layers_Å": 3.59}, "ground_state": {"method": "r²SCAN+rVV10", "program": "dft", "energy_above_hull_meV_per_atom": 49, "magnetic_order": "none"}, "notes_on_the_results": {"notes": ["The layer's gap comes out indirect, with its valence top at Γ and its conduction bottom at Y, but by under 0.1 eV, too little for the method to settle.", "In HSE06, by the DFT code, at the same positions and without spin–orbit coupling, the layer's gap is 1.40 eV, direct or nearly so. The crystal's gap in HSE06 is 0.95 eV.", "The remaining notes are on the crystal's structure and ground state.", "In r²SCAN+rVV10, a gap as narrow as this crystal's is often half the real one, or less."]}, "run_times": {"this_property": ["r²SCAN+rVV10 single point, 6 runs (12 atoms): from 33 s (27 k-points, cell with vacuum) to 48 s (135 k-points) on 4 vCPUs (AMD EPYC), summing to 4.3 min.", "r²SCAN+rVV10 single point, 2 runs (12 atoms, 135 k-points): 13 to 15 s each on 16 vCPUs (AMD EPYC).", "r²SCAN+rVV10 relaxation in a fixed cell, 4 runs (12 atoms, 27 k-points, cell with vacuum): from 17 s (6 steps) to 19 s (5 steps) on 16 vCPUs (AMD EPYC), summing to 73 s.", "r²SCAN+rVV10 single point with band energies, 3 runs (12 atoms, 27 k-points, cell with vacuum): from 14 s (bands at 14 k-points) to 35 s (bands at 67 k-points) on 16 vCPUs (AMD EPYC), summing to 70 s.", "HSE06 single point with band energies (12 atoms, 18 k-points, bands at 2 k-points): 40 s on 32 vCPUs (AMD EPYC).", "HSE06 single point with band energies (12 atoms, 81 k-points, bands at 2 k-points): 85 s on 16 vCPUs (AMD EPYC).", "HSE06 single point (12 atoms, 81 k-points): 3.0 min on 16 vCPUs (AMD EPYC).", "Together these used 2.6 vCPU-hours."]}}